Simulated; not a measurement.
{"material": "amorphous Hf₆₇Y₃₃ oxynitride with 28% N", "nominal_atomic_percent": {"Hf": 25.67, "N": 17.27, "O": 44.41, "Y": 12.65}, "how_its_cells_were_made": "The learned potential PET-MAD-S 1.6 cooled 6 melts of about 100 atoms (starting temperature 4200 to 4500 K) at 92 to 880 K/ps, with its pressure corrected to DFT's, to 45% of their starting temperature, and then to 300 K in a few ps. VASP, in r²SCAN+rVV10 without spin, then relaxed each glass's atoms and volume at 0 K. Springs kept the hot anions from pairing. So fast a quench leaves more disorder than a real glass has, and the composition may really crystallise or unmix.", "cell": "Number 1 of 6. One cell's values scatter about the glass's.", "atoms_in_the_cell": {"Hf": 25, "N": 17, "O": 44, "Y": 13}, "structure": {"method": "A learned potential's quench, last relaxed in r²SCAN+rVV10 by our DFT code.", "cubic_cell_side_angstrom": 11.109, "positions_angstrom": {"Hf": [[4.01, 9.0, 3.55], [8.46, 1.35, 2.64], [8.36, 1.19, 8.03], [6.6, 6.53, 2.02], [5.46, 5.39, 10.46], [2.42, 7.52, 8.86], [6.93, 9.58, 2.72], [3.3, 11.05, 9.34], [8.57, 3.76, 0.37], [7.89, 4.0, 4.27], [6.0, 2.0, 9.57], [2.64, 3.15, 7.5], [7.03, 7.32, 5.14], [2.97, 2.92, 10.68], [3.13, 9.6, 6.41], [4.33, 4.3, 5.11], [10.84, 4.54, 8.38], [8.48, 10.81, 5.21], [3.4, 0.35, 1.47], [6.31, 9.64, 8.27], [0.4, 1.04, 2.2], [4.03, 8.6, 0.4], [7.71, 4.28, 7.77], [2.63, 0.97, 4.59], [4.94, 6.38, 7.44]], "N": [[7.61, 3.18, 2.29], [10.13, 4.61, 10.44], [7.89, 2.68, 9.98], [3.5, 2.33, 5.81], [4.85, 9.92, 1.82], [6.61, 2.45, 7.62], [8.22, 8.93, 4.49], [4.16, 10.58, 4.87], [3.65, 4.77, 7.04], [7.28, 10.88, 6.84], [3.33, 7.61, 7.06], [6.47, 5.57, 8.74], [7.33, 5.49, 0.39], [1.49, 10.79, 5.91], [1.44, 3.58, 9.48], [1.78, 1.75, 0.77], [5.78, 7.96, 3.61]], "O": [[1.85, 10.73, 2.79], [8.52, 2.09, 4.74], [1.49, 0.86, 8.95], [3.85, 2.13, 8.85], [10.01, 0.25, 3.56], [2.99, 4.63, 0.59], [4.45, 10.77, 7.64], [0.03, 7.22, 5.13], [2.7, 5.13, 4.32], [2.06, 9.5, 8.46], [2.84, 8.12, 2.1], [9.76, 0.27, 9.26], [6.92, 0.2, 9.44], [1.0, 2.03, 3.89], [10.18, 8.21, 10.64], [10.77, 8.38, 2.6], [9.86, 0.55, 6.54], [4.37, 1.01, 10.92], [4.65, 9.27, 9.68], [9.26, 5.71, 8.12], [2.47, 8.36, 4.77], [9.54, 3.01, 7.67], [7.79, 11.03, 1.42], [5.16, 3.45, 10.91], [0.78, 5.82, 2.0], [4.96, 6.85, 0.78], [3.9, 1.67, 2.9], [5.11, 5.08, 2.78], [5.37, 5.99, 5.47], [7.66, 5.1, 5.98], [2.14, 7.48, 10.88], [9.95, 2.19, 1.35], [6.25, 8.04, 6.93], [0.98, 6.27, 8.36], [7.67, 8.7, 9.38], [0.86, 3.93, 6.69], [9.9, 4.3, 4.28], [7.56, 8.24, 1.38], [7.91, 6.05, 3.53], [4.02, 6.39, 9.38], [5.91, 3.11, 4.52], [2.61, 10.12, 0.03], [7.03, 0.27, 3.87], [10.82, 10.88, 0.66]], "Y": [[2.99, 5.93, 2.34], [0.45, 9.26, 4.32], [10.62, 2.57, 5.41], [8.62, 6.77, 9.92], [10.28, 6.37, 3.36], [1.78, 6.24, 5.97], [5.42, 3.09, 2.18], [0.27, 10.65, 7.82], [1.0, 5.47, 11.03], [11.06, 1.79, 10.38], [0.71, 8.9, 0.85], [8.78, 10.01, 10.83], [5.62, 1.17, 5.83]]}}, "density": {"method": "The volume that VASP's r²SCAN+rVV10 gave after the learned potential's quench.", "known_error": "It was 4% from the measured density (root mean square) in 45 oxide glasses and dense films.", "g_per_cm3": 7.95}, "thermal_conductivity": {"method": "Calculated by the harmonic theory of Allen and Feldman, in r²SCAN+rVV10 without spin, by our plane-wave PAW DFT code. That relaxed the cell's atoms again at its volume, to 0.003 eV/Å, and found its force constants by perturbation theory, at 500 eV and Γ. They were interpolated to 4×4×4 wavevectors, with the long-ranged forces of the Born charges. A mode's diffusivity sums its couplings to the others by the heat flux, and we gave that sum's delta function a Gaussian's standard deviation of 1.1 meV, which is four spacings of the lower half of the modes. The modes have Bose–Einstein statistics, and the structure is frozen at every temperature. Anharmonicity, the long free paths of sound waves, any electrons' heat and a film's interfaces are left out.", "known_error": "It usually reads low, and it failed its check on films. For about 55 bulk oxide glasses at room temperature, it gave a median 0.8 of the measured value, and 0.65 to 1.1 for eight in ten. About a quarter of those were measured as diffusivities, which we multiplied by our own heat capacities. For 19 oxide and nitride films the median was 0.8 too, but that range was 0.5 to 1.6, and it predicted the changes between one laboratory's films no better than assuming none. In–Zn and In–Ga–Zn oxides read 0.45 to 0.75, and no oxide of Hf or Zr could be checked. Other temperatures are nearly unchecked, and the cold values can be much lower still, as Si₃N₄'s was at 100 K.", "cautions": ["Some of these results are doubtful; see the notes after them."], "at_300_k_w_per_m_k": 0.754, "along_x_y_and_z_at_300_k_w_per_m_k": [0.729, 0.736, 0.797], "by_temperature_w_per_m_k": {"100 K": 0.405, "150 K": 0.537, "200 K": 0.635, "250 K": 0.705, "300 K": 0.754, "400 K": 0.815, "500 K": 0.849, "600 K": 0.869}, "notes_on_the_results": {"cautions": ["In this cell, the Bragg reflections are near or over our limit for a glass, so there may be some crystalline order."]}}, "dielectric_response": {"method": "Perturbation theory in r²SCAN+rVV10 by our DFT code, on a shifted 2×2×2 mesh, with the ions' part from the harmonic modes at Γ. One soft mode can dominate that part in a cell.", "known_error": "These weren't themselves checked against measurements. In 356 oxide cells both constants were a median 2% above those of a method in VASP, whose static constant erred by about 25% against measured oxides. That one was 1.6 to 1.8 times too high for five of nine films with much La or Zr, and only 0.4 to 0.6 of the four highest measured constants, those of Nb₂O₅, SrTa₂O₆, LaLuO₃ and a bismuth borate.", "electronic_dielectric_constant": 4.86, "static_dielectric_constant": 19.4, "mean_born_charges_e": {"Hf": 4.68, "N": -3.13, "O": -2.58, "Y": 3.84}}, "notes_on_the_results": {"remarks": ["2 of the 6 melts showed Bragg peaks at first, and ended amorphous only when cooled again, faster."]}, "run_times": ["r²SCAN+rVV10 relaxation, perturbation theory with a field and Allen–Feldman sums in our DFT code (99 atoms): 1,009 s on 16 vCPUs (AMD EPYC)."]}